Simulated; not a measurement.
{"formula": "CdZnTe2", "space_group": "R3m", "property": "Seebeck coefficient against doping and temperature", "of": {"carriers": "holes"}, "method": {"name": "Boltzmann equation at a constant relaxation time, on r²SCAN's bands with spin–orbit coupling and without rVV10", "program": "The DFT code and BoltzTraP2 26.3.1"}, "notes": ["BoltzTraP2 interpolated the bands from 127 k-points that symmetry leaves distinct, and misses further points near the edges by about 1 meV.", "Each mass is that of one parabolic band with as many holes and the same conductivity or Seebeck coefficient.", "The values without an axis are for grains of all orientations side by side.", "While one sign of carrier conducts, the coefficient depends on how the relaxation time changes with energy, and not on its length. The second set of values has scattering in proportion to the density of states, which in doped crystals missed measurements by more, nearly always falling short, and sometimes had the wrong sign.", "Doping only moves the Fermi level in the static crystal's bands, which is crude at 10²¹ per cm³. Phonon drag and polarons are left out, and whether the crystal can be so doped or so heated isn't calculated.", "The remaining notes are on the crystal's structure and ground state.", "The gap in r²SCAN+rVV10 is typically 20 to 30% too narrow, by our tests.", "With spin–orbit coupling a gap in r²SCAN+rVV10 is usually too narrow, so it needn't be nearer the real one than the gap without."], "caution": "Some of these results are doubtful; see the notes after them.", "values": {"net_doping_per_cm3": [1e+18, 1e+19, 1e+20, 1e+21], "seebeck_coefficient_microvolt_per_K": {"300 K": [384, 207, 102, 29], "600 K": [530, 338, 176, 58], "900 K": [602, 412, 229, 86]}, "seebeck_coefficient_with_scattering_by_density_of_states_microvolt_per_K": {"300 K": [289, 113, 42, 11], "600 K": [417, 227, 91, 23], "900 K": [431, 304, 139, 37]}, "seebeck_coefficient_by_axis_microvolt_per_K": {"a": {"300 K": [376, 198, 95, 29], "600 K": [520, 328, 170, 58], "900 K": [595, 405, 225, 85]}, "c": {"300 K": [445, 265, 128, 28], "600 K": [577, 382, 197, 58], "900 K": [626, 436, 243, 88]}}, "conductivity_over_relaxation_time_1e18_per_ohm_m_s": {"300 K": [0.069, 0.62, 4.7, 37], "600 K": [0.052, 0.5, 4.5, 36], "900 K": [0.045, 0.45, 4.3, 34]}, "conductivity_over_relaxation_time_by_axis_1e18_per_ohm_m_s": {"a": {"300 K": [0.092, 0.81, 5.5, 42], "600 K": [0.064, 0.62, 5.3, 41], "900 K": [0.054, 0.53, 4.9, 39]}, "c": {"300 K": [0.023, 0.24, 2.9, 26], "600 K": [0.027, 0.28, 3.0, 26], "900 K": [0.029, 0.29, 2.9, 25]}}, "undoped_seebeck_coefficient_microvolt_per_K": {"600 K": -547, "900 K": -369}, "undoped_seebeck_coefficient_with_scattering_by_density_of_states_microvolt_per_K": {"600 K": -844, "900 K": -570}, "undoped_seebeck_coefficient_by_axis_microvolt_per_K": {"a": {"600 K": -505, "900 K": -354}, "c": {"600 K": -667, "900 K": -412}}, "undoped_conductivity_over_relaxation_time_1e18_per_ohm_m_s": {"600 K": 0.00014, "900 K": 0.0072}, "undoped_conductivity_over_relaxation_time_by_axis_1e18_per_ohm_m_s": {"a": {"600 K": 0.00016, "900 K": 0.008}, "c": {"600 K": 0.00011, "900 K": 0.0056}}, "undoped_carriers_of_each_sign_per_cm3": {"600 K": 530000000000000.0, "900 K": 3e+16}, "fermi_level_below_the_valence_band_top_eV": {"300 K": [-0.05, 0.02, 0.13, 0.4], "600 K": [-0.17, -0.05, 0.1, 0.39], "900 K": [-0.33, -0.15, 0.05, 0.37]}, "conductivity_mass_in_electron_masses": {"300 K": [0.41, 0.45, 0.61, 0.77], "600 K": [0.55, 0.56, 0.62, 0.79], "900 K": [0.62, 0.63, 0.66, 0.82]}, "seebeck_mass_in_electron_masses": {"300 K": [0.42, 0.47, 0.79, 0.95], "600 K": [0.67, 0.69, 0.84, 0.98], "900 K": [0.81, 0.82, 0.88, 1.0]}, "highest_power_factor_over_relaxation_time_1e10_W_per_m_K2_s": {"300 K": 5.2, "600 K": 16, "900 K": 29}, "doping_at_that_power_factor_per_cm3": {"300 K": 2e+20, "600 K": 3e+20, "900 K": 4e+20}, "seebeck_coefficient_at_that_power_factor_microvolt_per_K": {"300 K": 79, "600 K": 116, "900 K": 134}, "with_a_coefficient_of_at_least_100_microvolt_per_K": {"highest_power_factor_over_relaxation_time_1e10_W_per_m_K2_s": {"300 K": 4.9}, "doping_at_that_power_factor_per_cm3": {"300 K": 1e+20}, "seebeck_coefficient_at_that_power_factor_microvolt_per_K": {"300 K": 101}}, "gap_of_these_bands_eV": 1.01}, "structure": {"cell": {"a": 4.446, "c": 21.933}, "sites": [["Cd", "3a", 0, 0, 0], ["Zn", "3a", 0, 0, 0.4977], ["Te", "3a", 0, 0, 0.128], ["Te", "3a", 0, 0, 0.6176]], "relaxed_in": "r²SCAN+rVV10", "starting_structure": "a calculated one from the Alexandria database"}, "ground_state": {"method": "r²SCAN+rVV10", "program": "dft", "energy_above_hull_meV_per_atom": 21, "magnetic_order": "none"}, "notes_on_the_results": {"notes": ["The bands have a gap of 1.01 eV, against a gap of 1.27 eV without spin–orbit coupling.", "Within 0.3 eV of their top, the valence bands have maxima at Γ (one valley) and at Γ (one valley, 0.11 eV lower).", "The undoped values hang on the gap, and the coefficient above all on the assumption that electrons and holes have the same relaxation time. At 600 and 900 K they hold only for a perfect crystal, since a real one's defects can outnumber so few carriers. At 600 K the coefficient can be tens of μV/K off, since the sums count no state over 18 kT from the Fermi level. At 300 K the gap is too wide for the sums to give them.", "The highest power factor is sought among the dopings of 10¹⁷ to 10²¹ per cm³ that give the coefficient the carriers' own sign, and leave the Fermi level within 0.5 eV of the gap. At 300 K its coefficient is under 100 μV/K in size, so the carriers' own conduction of heat would leave a poor thermoelectric.", "The remaining notes are on the crystal's structure and ground state.", "Another structure of this formula, one from the Materials Project in space group I-42d, lies 18 meV per atom below the crystal."], "on_the_method": {"known_error": "In our only tests with gaps over 1 eV in r²SCAN, on three oxides and TiCoSb, whose gaps reach 2.2 eV, it fell short of all 14 measured coefficients, typically by a third."}}, "run_times": {"this_property": ["r²SCAN single point, 2 runs (4 atoms): 6 s (108 k-points) and 7 s (338 k-points) on 4 vCPUs (AMD EPYC).", "r²SCAN single point with band energies, 2 runs (4 atoms, 108 k-points): 4 s (bands at 3 k-points) and 8 s (bands at 68 k-points) on 4 vCPUs (AMD EPYC).", "r²SCAN+SOC single point with band energies, 4 runs (4 atoms, 108 k-points): from 18 s (bands at 12 k-points) to 35 s (bands at 61 k-points) on 4 vCPUs (AMD EPYC), summing to 1.8 min.", "BoltzTraP2, band interpolation and Boltzmann transport (4 atoms, 12 bands, 127 irreducible k-points): 13 s on 4 vCPUs (Intel Xeon).", "BoltzTraP2, band interpolation and search for valleys (4 atoms, 12 bands, 127 irreducible k-points): 11 s on 4 vCPUs (Intel Xeon).", "Together these used 10 vCPU-minutes."]}}